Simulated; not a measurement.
{"formula": "Sb2AsS2", "space_group": "C2/m", "property": "point defect", "of": {"defect": "N on S's site", "site": ["S", "4i", 0.3996, 0, 0.0747]}, "method": {"name": "r²SCAN+rVV10 supercell at one k-point, searched from several starting structures in PBEsol, corrected for its size, and set against HSE06's band edges", "program": "VASP 6.6.1, with our DFT code for the band edges and the permittivity, and pydefect 0.10.1 for the correction", "known_error": "Twenty-four acceptors' levels were 0.26 eV from measured ones on average, and mostly too deep; formation energies were 0.5 eV off for Schottky and Frenkel pairs, nearly all in halides, and a like calculation of neutral oxygen vacancies was 0.8 eV off."}, "notes": ["N₂ is taken as no richer than at 1000 K and 1 bar, and all else is at 0 K.", "Only the nearest neighbours are listed, so longer bonds may be left out."], "caution": "Some of these results are doubtful; see the notes after them.", "structure": {"cell": {"a": 10.886, "b": 3.95, "c": 12.747, "beta": 116.44}, "sites": [["Sb", "4i", 0.0499, 0, 0.3301], ["Sb", "4i", 0.1909, 0, 0.1011], ["As", "4i", 0.3949, 0, 0.5117], ["S", "4i", 0.2037, 0, 0.7369], ["S", "4i", 0.3996, 0, 0.0747]], "relaxed_in": "r²SCAN+rVV10", "starting_structure": "a measured one from the Crystallography Open Database"}, "values": {"host_band_gap_eV": 0.64, "stable_charges": [0, -1], "transition_levels": [{"charges": "0/-1", "above_valence_band_eV": 0.0, "below_conduction_band_eV": 0.64, "kind": "shallow acceptor"}], "formation_energy_with_fermi_level_at_valence_band_top_eV": {"0": 2.26, "-1": 2.26}, "formation_energy_with_fermi_level_in_mid_gap_eV": 1.94, "growth_for_these_energies": {"favours_the_defect": "most", "chemical_potentials_from_elements_at_0_K_eV": {"N": -1.03, "S": -0.55}, "in_equilibrium_with": ["N₂ gas at 1000 K and 1 bar", "elemental Sb", "solid SbAs from the Materials Project"]}}, "ground_state": {"method": "r²SCAN+rVV10", "program": "our DFT code", "energy_above_hull_meV_per_atom": 0, "magnetic_order": "none"}, "notes_on_the_results": {"notes": ["Charges from +1 to −1 were calculated, in a supercell of 50 atoms whose images lie 10.9 Å apart. There, at one mean-value k-point, away from Γ, VASP relaxed nine defect structures with PBEsol, and then, with r²SCAN+rVV10, the best at each charge that the defect held. A relaxation stops, often at its first step in the second functional, once it is predicted to gain under 4 meV more in the first or 8 meV in the second, and that gain is counted. One that runs out of steps may have up to 50 meV left. The size correction (after Kumagai and Oba) uses a static permittivity of 15 to over 200 by axis. Of two sites it is on the one that is lowest at a charge of −1, by 0.04 eV in PBEsol. Its other charges were started only there, and on another site its levels may differ.", "Aligned by the mean electrostatic potential, HSE06's valence-band top lies 0.13 eV below r²SCAN+rVV10's, and its conduction-band bottom 0.18 eV above r²SCAN+rVV10's, whose gap is 0.33 eV with the supercell's settings. These values leave out spin–orbit coupling, which narrows the ground state's gap by 0.03 eV. Unless it is said below, a deep level stays put while those edges move, so its depth changes by that edge's shift.", "The level (0/−1) is shallow: no deeper state of its hole was found by a search that began in PBEsol, and a hydrogen-like model with a calculated band mass of 0.34 free-electron masses binds it by under 0.01 eV.", "At a charge of −1, it has 3 Sb at 2.06 to 2.15 Å, where S had 3 Sb at 2.44 to 2.82 Å, and lies 0.6 Å off the site.", "With the Fermi level at the valence-band top, the formation energy is 4.61 eV at a charge of +1. By these runs that charge is never stable, and in a larger cell the defect may not keep it.", "The remaining notes are on the crystal's structure and ground state.", "In r²SCAN+rVV10, a gap as narrow as this crystal's is often half the real one, or less."]}, "run_times": {"this_property": ["Our DFT code, r²SCAN single point, 2 runs (10 atoms): 4 s (36 k-points) and 11 s (180 k-points) on 4 vCPUs (AMD EPYC).", "Our DFT code, r²SCAN single point with band energies (10 atoms, 120 k-points, bands at 169 k-points): 8 s on 16 vCPUs (AMD EPYC).", "Our DFT code, r²SCAN single point with band energies, 4 runs (10 atoms): from 10 s (120 k-points, bands at 10 k-points) to 22 s (108 k-points, bands at 4 k-points) on 4 vCPUs, summing to 54 s.", "Our DFT code, HSE06 single point with band energies (10 atoms, 100 k-points, bands at 3 k-points): 41 min on 16 vCPUs (AMD EPYC).", "Our DFT code, r²SCAN DFPT Γ-point phonons, permittivity and Born charges with their ground state (10 atoms, 180 k-points, 288-point k-mesh for the field's response in a reduced basis): 28 min on 16 vCPUs (AMD EPYC).", "Our DFT code, r²SCAN DFPT Γ-point phonons with their ground state (10 atoms, 735 k-points): 35 min on 16 vCPUs (AMD EPYC).", "pydefect, finite-size charge corrections, 8 runs: 2 to 3 s each on 4 vCPUs (Intel Xeon), summing to 17 s.", "Its runs, timed or not, include those on the perfect crystal, and any on an element, but not those behind its hull of competing phases."]}}